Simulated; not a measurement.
{"material": "AgMg(110) on NbB(010) (CrB structure)", "family": "metal films on borides", "design": {"metal": "AgMg(110)", "substrate": "NbB(010)"}, "interface": "AgMg(110) on NbB(010) (CrB structure)", "metal_structure": "caesium chloride", "model": "A clean film on a clean face, at 0 K. It is strained to a common cell with at least six of its atoms to a layer, and never to a smaller one or a multiple of that, even where the two lattices match, so it usually meets the face at many different sites. The work of adhesion is the work to part them, or twice the metal's surface energy if that is less. The contact angle follows from it by the Young–Dupré equation.", "method": "r²SCAN+rVV10 with PAW at 450 eV, in the DFT code. The learned potential PET-MAD searched for the face's reconstruction and the film's placing, and DFT relaxed the lowest that it found, with the ceramic's lower half held and the film's outer layers rigid. There is no dipole correction. Each material's crystal and surface energy, and an insulator's band edges, were calculated once beforehand, and aren't among this design's timed runs.", "check_against_measurements": {"summary": "The work of adhesion was compared with published wetting, mostly read at second hand (Samsonov 1973, Passerone 2006 and 2007, and others). Nearly all is of liquid drops, whose works were divided by 0.78, the median ratio of the liquids' measured tensions to the calculated surface energies. On 18 pairs, changes were 1.21 J/m² off, against 1.36 for predicting none. All 18 were calculated to wet fully, though 13 were measured at over 90°, perhaps on oxidised faces. Each value is then twice the metal's surface energy, whatever the substrate. With one disputed pair, Cu on TiB₂, the method is no better than predicting no change. The height is unchecked. Those pairs are all on TiB₂, ZrB₂ and HfB₂, so the other borides are unchecked, as are films of Sb, Bi and compounds.", "properties": {"work of adhesion": {"bar": "missed, with an error in a change of 1.21 J/m² where at most 0.45 was allowed, and 55% of signs right where 80% were needed", "least_change_taken_as_resolved": "1.3 J/m²"}}}, "warnings": ["The film is perfectly ordered, and none of its elements is let gather at a face. Its contact angle is only formal."], "work_of_adhesion_J_per_m2": 2.18, "work_to_part_J_per_m2": 2.57, "work_to_part_before_sides_relax_J_per_m2": 2.98, "work_to_part_by_PET_MAD_J_per_m2": 2.34, "given_back_as_sides_relax_J_per_m2": {"film": 0.37, "ceramic": 0.04}, "contact_angle_degrees": 0, "metal_surface_energy_J_per_m2": 1.09, "ceramic_surface_energy_mean_of_both_faces_J_per_m2": 3.72, "first_layer_above_highest_ceramic_atom_angstrom": 2.32, "first_layer_to_nearest_ceramic_atom": {"Ag–Nb": {"least_angstrom": 2.78, "mean_angstrom": 2.85, "film_atoms": 6, "film_atoms_near_the_least": 6, "near_means_within_angstrom": 0.35}, "Ag–B": {"least_angstrom": 2.67, "mean_angstrom": 3.24, "film_atoms": 6, "film_atoms_near_the_least": 3, "near_means_within_angstrom": 0.35}, "Mg–Nb": {"least_angstrom": 2.89, "mean_angstrom": 2.96, "film_atoms": 6, "film_atoms_near_the_least": 6, "near_means_within_angstrom": 0.35}, "Mg–B": {"least_angstrom": 3.03, "mean_angstrom": 3.51, "film_atoms": 6, "film_atoms_near_the_least": 3, "near_means_within_angstrom": 0.35}}, "in_the_top_angstrom_of_a_cell_of_the_bare_face": "1 Nb and 1 B", "area_angstrom2": 93.7, "film_principal_strains": [0.0205, 0.0017], "angle_as_laid_between_film_shortest_in_plane_bond_and_face_shortest_repeat_degrees": 34.8, "k_mesh": [3, 3, 1], "crystals": ["NbB is indexed in Cmcm, with a = 3.293 Å, b = 8.729 Å, c = 3.163 Å, as DFT relaxed it. It started from the Crystallography Open Database's entry 1511254, which PET-MAD relaxed first.", "AgMg is indexed in Pm-3m, with a = 3.288 Å, as DFT relaxed it. It started from the Crystallography Open Database's entry 1509456, which PET-MAD relaxed first."], "structure_relaxed_by_PET_MAD": {"cell_angstrom": [[-9.879, 0.0, 0.0], [3.293, -9.489, 0.0], [0.0, 0.0, 27.354]], "elements": ["Nb", "Nb", "Nb", "Nb", "Nb", "Nb", "Nb", "Nb", "Nb", "B", "B", "B", "B", "B", "B", "B", "B", "B", "B", "B", "B", "B", "B", "B", "B", "B", "B", "Nb", "Nb", "Nb", "Nb", "Nb", "Nb", "Nb", "Nb", "Nb", "Nb", "Nb", "Nb", "Nb", "Nb", "Nb", "Nb", "Nb", "Nb", "B", "B", "B", "B", "B", "B", "B", "B", "B", "B", "B", "B", "B", "B", "B", "B", "B", "B", "Nb", "Nb", "Nb", "Nb", "Nb", "Nb", "Nb", "Nb", "Nb", "Mg", "Mg", "Mg", "Mg", "Mg", "Mg", "Ag", "Ag", "Ag", "Ag", "Ag", "Ag", "Mg", "Mg", "Mg", "Mg", "Mg", "Mg", "Ag", "Ag", "Ag", "Ag", "Ag", "Ag", "Mg", "Mg", "Mg", "Mg", "Mg", "Mg", "Ag", "Ag", "Ag", "Ag", "Ag", "Ag", "Mg", "Mg", "Mg", "Mg", "Mg", "Mg", "Ag", "Ag", "Ag", "Ag", "Ag", "Ag"], "positions_angstrom": [[0.0, -3.955, 5.5], [-3.293, -3.955, 5.5], [-6.586, -3.955, 5.5], [0.0, -0.792, 5.5], [-3.293, -0.792, 5.5], [-6.586, -0.792, 5.5], [-6.586, -7.118, 5.5], [0.0, -7.118, 5.5], [-3.293, -7.118, 5.5], [-1.647, -5.536, 6.255], [-4.94, -5.536, 6.255], [1.646, -5.536, 6.255], [-1.647, -2.373, 6.255], [-4.94, -2.373, 6.255], [-8.233, -2.373, 6.255], [1.646, -8.698, 6.255], [-1.647, -8.698, 6.255], [-4.94, -8.698, 6.255], [-1.646, -3.954, 7.205], [-4.939, -3.954, 7.205], [-8.232, -3.954, 7.205], [-1.646, -0.791, 7.205], [-4.939, -0.791, 7.205], [-8.232, -0.791, 7.205], [1.647, -7.117, 7.205], [-1.646, -7.117, 7.205], [-4.939, -7.117, 7.205], [-0.0, -5.535, 7.985], [-3.293, -5.535, 7.985], [-6.586, -5.535, 7.985], [-0.0, -2.372, 7.985], [-3.293, -2.372, 7.985], [-6.586, -2.372, 7.985], [-6.586, -8.698, 7.985], [0.0, -8.698, 7.985], [-3.293, -8.698, 7.985], [-1.649, -3.948, 9.827], [-4.944, -3.954, 9.834], [-8.232, -3.951, 9.829], [-1.637, -0.795, 9.841], [-4.937, -0.791, 9.815], [-8.243, -0.785, 9.838], [1.653, -7.117, 9.823], [-1.645, -7.11, 9.824], [-4.937, -7.12, 9.83], [-0.016, -5.529, 10.6], [-3.291, -5.532, 10.616], [-6.571, -5.542, 10.613], [-0.004, -2.369, 10.634], [-3.297, -2.371, 10.609], [-6.588, -2.371, 10.594], [-6.573, -8.703, 10.639], [0.008, -8.695, 10.581], [-3.296, -8.694, 10.6], [-0.002, -3.944, 11.566], [-3.312, -3.947, 11.564], [-6.578, -3.961, 11.566], [0.003, -0.795, 11.616], [-3.292, -0.795, 11.552], [-6.587, -0.778, 11.541], [-6.574, -7.135, 11.573], [-0.008, -7.108, 11.551], [-3.279, -7.119, 11.564], [-1.648, -5.478, 12.402], [-4.927, -5.586, 12.398], [1.637, -5.559, 12.324], [-1.672, -2.396, 12.406], [-4.969, -2.313, 12.362], [-8.206, -2.381, 12.365], [1.622, -8.683, 12.357], [-1.615, -8.711, 12.322], [-4.902, -8.702, 12.43], [-9.966, -0.853, 14.603], [-12.043, -8.855, 15.127], [-9.26, -4.219, 14.694], [-14.342, -2.764, 15.153], [-7.159, -6.975, 14.655], [-13.142, -5.802, 14.945], [-11.716, -3.312, 15.08], [-7.148, -1.477, 14.85], [-9.971, -7.081, 14.341], [-6.556, -4.16, 14.256], [-12.899, -0.559, 14.493], [-4.802, -8.14, 15.187], [-12.086, -1.634, 17.204], [-7.731, -0.268, 17.313], [-10.977, -5.028, 17.198], [-6.679, -3.371, 17.14], [-9.846, -8.1, 17.104], [-5.493, -6.376, 17.234], [-9.432, -2.603, 17.096], [-14.86, -1.002, 17.293], [-8.262, -5.742, 17.112], [-13.634, -4.146, 17.347], [-7.073, -8.749, 17.13], [-12.698, -7.307, 17.332], [-9.905, -0.978, 19.529], [-12.1, -8.886, 19.529], [-8.807, -4.141, 19.529], [-14.296, -2.56, 19.529], [-7.71, -7.304, 19.529], [-13.198, -5.723, 19.529], [-11.552, -3.35, 19.53], [-7.161, -1.769, 19.53], [-10.454, -6.513, 19.53], [-6.063, -4.932, 19.53], [-12.649, -0.187, 19.53], [-4.966, -8.095, 19.53], [-12.1, -1.769, 21.854], [-7.71, -0.187, 21.854], [-11.003, -4.932, 21.854], [-6.612, -3.35, 21.854], [-9.905, -8.095, 21.854], [-5.514, -6.513, 21.854], [-9.356, -2.56, 21.854], [-14.845, -0.978, 21.854], [-8.258, -5.723, 21.854], [-13.747, -4.141, 21.854], [-7.161, -8.886, 21.854], [-12.649, -7.304, 21.854]]}, "structure_relaxed_by_DFT": {"cell_angstrom": [[-9.879, 0.0, 0.0], [3.293, -9.489, 0.0], [0.0, 0.0, 27.354]], "elements": ["Nb", "Nb", "Nb", "Nb", "Nb", "Nb", "Nb", "Nb", "Nb", "B", "B", "B", "B", "B", "B", "B", "B", "B", "B", "B", "B", "B", "B", "B", "B", "B", "B", "Nb", "Nb", "Nb", "Nb", "Nb", "Nb", "Nb", "Nb", "Nb", "Nb", "Nb", "Nb", "Nb", "Nb", "Nb", "Nb", "Nb", "Nb", "B", "B", "B", "B", "B", "B", "B", "B", "B", "B", "B", "B", "B", "B", "B", "B", "B", "B", "Nb", "Nb", "Nb", "Nb", "Nb", "Nb", "Nb", "Nb", "Nb", "Mg", "Mg", "Mg", "Mg", "Mg", "Mg", "Ag", "Ag", "Ag", "Ag", "Ag", "Ag", "Mg", "Mg", "Mg", "Mg", "Mg", "Mg", "Ag", "Ag", "Ag", "Ag", "Ag", "Ag", "Mg", "Mg", "Mg", "Mg", "Mg", "Mg", "Ag", "Ag", "Ag", "Ag", "Ag", "Ag", "Mg", "Mg", "Mg", "Mg", "Mg", "Mg", "Ag", "Ag", "Ag", "Ag", "Ag", "Ag"], "positions_angstrom": [[0.0, -3.955, 5.5], [-3.293, -3.955, 5.5], [-6.586, -3.955, 5.5], [0.0, -0.792, 5.5], [-3.293, -0.792, 5.5], [-6.586, -0.792, 5.5], [-6.586, -7.118, 5.5], [0.0, -7.118, 5.5], [-3.293, -7.118, 5.5], [-1.647, -5.536, 6.255], [-4.94, -5.536, 6.255], [1.646, -5.536, 6.255], [-1.647, -2.373, 6.255], [-4.94, -2.373, 6.255], [-8.233, -2.373, 6.255], [1.646, -8.698, 6.255], [-1.647, -8.698, 6.255], [-4.94, -8.698, 6.255], [-1.646, -3.954, 7.205], [-4.939, -3.954, 7.205], [-8.232, -3.954, 7.205], [-1.646, -0.791, 7.205], [-4.939, -0.791, 7.205], [-8.232, -0.791, 7.205], [1.647, -7.117, 7.205], [-1.646, -7.117, 7.205], [-4.939, -7.117, 7.205], [0.0, -5.535, 7.985], [-3.293, -5.535, 7.985], [-6.586, -5.535, 7.985], [0.0, -2.372, 7.985], [-3.293, -2.372, 7.985], [-6.586, -2.372, 7.985], [-6.586, -8.698, 7.985], [0.0, -8.698, 7.985], [-3.293, -8.698, 7.985], [-1.652, -3.952, 9.867], [-4.938, -3.954, 9.876], [-8.24, -3.961, 9.87], [-1.64, -0.791, 9.883], [-4.942, -0.792, 9.847], [-8.241, -0.794, 9.877], [1.659, -7.123, 9.872], [-1.654, -7.12, 9.869], [-4.939, -7.122, 9.877], [-0.025, -5.539, 10.633], [-3.291, -5.536, 10.65], [-6.565, -5.542, 10.655], [-0.011, -2.376, 10.654], [-3.294, -2.373, 10.635], [-6.589, -2.378, 10.627], [-6.57, -8.702, 10.679], [-0.003, -8.699, 10.627], [-3.3, -8.7, 10.627], [-0.011, -3.956, 11.581], [-3.308, -3.948, 11.575], [-6.574, -3.955, 11.569], [0.002, -0.795, 11.613], [-3.301, -0.792, 11.542], [-6.586, -0.794, 11.537], [-6.566, -7.127, 11.606], [-0.022, -7.126, 11.556], [-3.281, -7.126, 11.573], [-1.657, -5.478, 12.418], [-4.914, -5.579, 12.416], [1.632, -5.562, 12.317], [-1.666, -2.395, 12.418], [-4.958, -2.298, 12.379], [-8.229, -2.393, 12.363], [1.627, -8.683, 12.378], [-1.644, -8.752, 12.363], [-4.896, -8.71, 12.452], [-9.936, -0.868, 14.641], [-11.965, -8.727, 15.22], [-9.313, -4.188, 14.665], [-14.381, -2.756, 15.193], [-7.1, -6.952, 14.625], [-13.104, -5.814, 14.966], [-11.771, -3.302, 15.065], [-6.975, -1.318, 14.667], [-9.938, -7.068, 14.328], [-6.595, -4.106, 14.23], [-12.897, -0.573, 14.49], [-4.77, -8.133, 15.169], [-12.082, -1.606, 17.171], [-7.727, -0.309, 17.251], [-10.964, -5.065, 17.139], [-6.706, -3.343, 17.07], [-9.803, -8.08, 17.082], [-5.491, -6.339, 17.18], [-9.458, -2.623, 17.142], [-14.847, -0.992, 17.294], [-8.242, -5.72, 17.082], [-13.593, -4.131, 17.349], [-7.056, -8.745, 17.118], [-12.732, -7.297, 17.367], [-9.902, -0.974, 19.486], [-12.098, -8.881, 19.486], [-8.805, -4.137, 19.486], [-14.293, -2.555, 19.486], [-7.707, -7.3, 19.486], [-13.195, -5.718, 19.486], [-11.549, -3.346, 19.486], [-7.158, -1.764, 19.486], [-10.451, -6.509, 19.486], [-6.06, -4.927, 19.486], [-12.647, -0.183, 19.486], [-4.963, -8.09, 19.486], [-12.098, -1.764, 21.811], [-7.707, -0.183, 21.811], [-11.0, -4.927, 21.811], [-6.609, -3.346, 21.811], [-9.902, -8.09, 21.811], [-5.512, -6.509, 21.811], [-9.354, -2.555, 21.811], [-14.842, -0.974, 21.811], [-8.256, -5.718, 21.811], [-13.744, -4.137, 21.811], [-7.158, -8.881, 21.811], [-12.646, -7.3, 21.811]]}, "work_of_adhesion_is_capped": "The calculated work to part is larger than the metal's own work of cohesion, so the work of adhesion is the latter. The work to part is the interface's, and a margin of under about 0.1 J/m² doesn't settle which would break first.", "run_times": ["search of a film's placings with PET-MAD (120 atoms): 88 s on 16 vCPUs (AMD EPYC).", "r²SCAN+rVV10 relaxation of a slab, 5 runs (48 to 120 atoms): 54 to 439 s each on 16 vCPUs (AMD EPYC, Intel Xeon)."]}